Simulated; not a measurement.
{"formula": "Rb5LiNiSi2O8", "space_group": "C2/c", "property": "orbital make-up of the electronic states", "method": {"name": "r²SCAN+U (U = 2.4 eV on Ni), with Löwdin's projections of the states", "program": "our DFT code", "known_error": "In our tests on eleven compounds of Cr to Ni, VASP's U, which acts on other orbitals than our DFT code's, gave the d states 1 to 9 points more of the valence edge, in one made the lowest empty state another band's, and moved the d states' centre up by up to 0.4 eV and the anion's p down by up to 0.6 in the five where those were compared, while another choice of orbitals often changes a share by 10 to 60% of itself."}, "notes": ["Our DFT code projects the states on free atoms' orbitals, made orthogonal by Löwdin's method, and our own script averages over energy, so counts and shares are approximate.", "A shell's centre is the mean energy of the middle 80% of its filled states, over all its element's atoms, and its marks are the means around their 10% and 90% points. Its count includes its share of the bonds, so a formally empty shell has one too.", "What a shell has below the lowest energy that is counted, as in the 2s bands of N, O and F, is left out, so its count can be short.", "Energies are from the valence-band top, and states are counted down to −12 eV, or −17 for Rb 4p. A shell may have gaps between its marks, so its centre is a mean and needn't be a level. Weight in a distant band can pull a mark far out, and the centre too.", "The U lowers the filled states of the shell that it acts on and raises the empty ones, so these figures depend on its size.", "The shares of the highest filled and the lowest empty state are means over any states that are degenerate with them. Those within 0.3 eV can differ, since a flatter band nearby can outweigh that state.", "The rest of the states lies in shells that aren't named, such as most elements' outer s, or in no orbital, as between the atoms. Most metals' empty p shells aren't projected on, so their neighbours' counts and shares take in part of that weight.", "These states are calculated without spin–orbit coupling, which would split Rb 4p.", "The remaining notes are on the crystal's structure and ground state.", "In a compound of low-spin Fe, Co or Ni without moments, the gap in r²SCAN+U can be too wide as well as too narrow."], "values": {"filled_shells": {"Rb 4p": {"electrons_per_atom": 6.0, "centre_eV": -10.19, "lower_mark_eV": -10.6, "upper_mark_eV": -9.8}, "Ni 3d": {"electrons_per_atom": 8.5, "centre_eV": -1.17, "lower_mark_eV": -3.9, "upper_mark_eV": 0.0}, "Si 3p": {"electrons_per_atom": 0.9, "centre_eV": -4.02, "lower_mark_eV": -5.3, "upper_mark_eV": -2.3}, "O 2p": {"electrons_per_atom": 5.2, "centre_eV": -2.59, "lower_mark_eV": -5.0, "upper_mark_eV": -0.9}}, "shares_within_0.3_eV_of_the_valence_band_top_percent": {"Ni 3d": 58, "O 2p": 40, "the rest": 1}, "shares_within_0.3_eV_of_the_conduction_band_bottom_percent": {"Ni 3d": 62, "O 2p": 30, "Si 3p": 2, "the rest": 6}, "shares_of_the_highest_filled_state_percent": {"Ni 3d": 57, "O 2p": 41, "Si 3p": 1, "the rest": 1}, "shares_of_the_lowest_empty_state_percent": {"Ni 3d": 62, "O 2p": 30, "Si 3p": 2, "the rest": 6}}, "structure": {"cell": {"a": 8.6, "b": 10.26, "c": 13.777, "beta": 101.47}, "sites": [["Rb", "4e", 0, 0.1323, 0.25], ["Rb", "8f", 0.1065, 0.352, 0.5723], ["Rb", "8f", 0.2251, 0.1839, 0.85], ["Li", "4e", 0, 0.4583, 0.25], ["Ni", "4a", 0, 0, 0], ["Si", "8f", 0.2484, 0.4692, 0.3694], ["O", "8f", 0.0694, 0.0898, 0.6211], ["O", "8f", 0.1115, 0.3598, 0.3671], ["O", "8f", 0.1953, 0.4438, 0.77], ["O", "8f", 0.216, 0.0562, 0.0269]], "relaxed_in": "r²SCAN+U (U = 2.4 eV on Ni)", "starting_structure": "a measured one from the Crystallography Open Database"}, "ground_state": {"method": "r²SCAN+U", "program": "our DFT code", "energy_above_hull_meV_per_atom": 19, "magnetic_order": "none"}, "notes_on_the_results": {"notes": ["The highest energy at which Rb 4p holds most of the states is −9.66 eV, and the next band begins 3.40 eV above that."]}, "run_times": {"this_property": ["Our DFT code, r²SCAN+U single point with density of states (34 atoms, 48 k-points, 324-point k-mesh for the density of states): 76 s on 16 vCPUs (AMD EPYC)."]}}